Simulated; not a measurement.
{"formula": "InI2", "space_group": "Pnna", "property": "infrared spectrum", "method": {"name": "r²SCAN+rVV10, from the harmonic vibrations at Γ and the Born charges, with the response to a field in r²SCAN", "program": "dft", "known_error": "In our tests of r²SCAN on 200 measured infrared and Raman lines of 41 crystals, half of the frequencies were within 1.6% and nine in ten within 7%, soft ones worst, but no intensity was compared with a measurement."}, "notes": ["By symmetry, the optical modes are 8Ag + 9B1g + 10B2g + 9B3g, seen in Raman spectra alone; 8B1u + 9B2u + 8B3u, seen in infrared spectra alone; and 8Au, seen in neither.", "Only a few kinds of bond are examined in naming a mode's motion, so it may also stretch others.", "The lines are at their harmonic, transverse frequencies. Stability away from Γ wasn't calculated. Intensities are areas, averaged over directions and for a mole of the formula as it's written. A relative one has the largest as 100, and is null where symmetry forbids the line. Brackets give the direction of the field that is absorbed. Only the main shares of the kinetic energy are given.", "The values leave out spin–orbit coupling.", "The remaining notes are on the crystal's structure and ground state.", "The gap of a halide in r²SCAN+rVV10 is typically 25 to 35% too narrow, by our tests."], "caution": "Some of these results are doubtful; see the notes after them.", "structure": {"cell": {"a": 8.396, "b": 10.852, "c": 11.119}, "sites": [["In", "4c", 0.25, 0, 0.1769], ["In", "4d", 0.6558, 0.25, 0.25], ["I", "8e", 0.01, 0.5484, 0.8184], ["I", "8e", 0.1549, 0.6969, 0.4585]], "relaxed_in": "r²SCAN+rVV10", "starting_structure": "a measured one from the Crystallography Open Database"}, "values": {"infrared_active_lines": 25, "strongest_line_cm-1": 174, "its_intensity_km_per_mol": 47.9, "total_intensity_km_per_mol": 261, "highest_polar_longitudinal_frequency_cm-1": 198, "lines": [{"frequency_cm-1": 18, "symmetry": "B2g", "relative_intensity": null, "raman_active": true, "kinetic_energy": "I 64%, In 36%"}, {"frequency_cm-1": 22, "symmetry": "B3g", "relative_intensity": null, "raman_active": true, "kinetic_energy": "I 67%, In 33%", "motion": "shifts InI₄ groups"}, {"frequency_cm-1": 23, "symmetry": "B3g", "relative_intensity": null, "raman_active": true, "kinetic_energy": "I 81%, In 19%", "motion": "turns InI₄ groups"}, {"frequency_cm-1": 24, "symmetry": "B2u (∥ b)", "relative_intensity": 6, "raman_active": false, "kinetic_energy": "I 81%, In 19%", "motion": "turns InI₄ groups"}, {"frequency_cm-1": 24, "symmetry": "B2g", "relative_intensity": null, "raman_active": true, "kinetic_energy": "In 54%, I 46%"}, {"frequency_cm-1": 27, "symmetry": "Ag", "relative_intensity": null, "raman_active": true, "kinetic_energy": "I 72%, In 28%"}, {"frequency_cm-1": 28, "symmetry": "B2g", "relative_intensity": null, "raman_active": true, "kinetic_energy": "In 53%, I 47%"}, {"frequency_cm-1": 28, "symmetry": "B3u (∥ a)", "relative_intensity": 4, "raman_active": false, "kinetic_energy": "I 89%", "motion": "turns InI₄ groups"}, {"frequency_cm-1": 29, "symmetry": "Au", "relative_intensity": null, "raman_active": false, "kinetic_energy": "I 80%, In 20%", "motion": "shifts InI₄ groups"}, {"frequency_cm-1": 31, "symmetry": "B1u (∥ c)", "relative_intensity": 29, "raman_active": false, "kinetic_energy": "In 83%, I 17%"}, {"frequency_cm-1": 32, "symmetry": "B1g", "relative_intensity": null, "raman_active": true, "kinetic_energy": "I 72%, In 28%"}, {"frequency_cm-1": 32, "symmetry": "B3u (∥ a)", "relative_intensity": 2, "raman_active": false, "kinetic_energy": "I 92%", "motion": "turns InI₄ groups"}, {"frequency_cm-1": 33, "symmetry": "B2u (∥ b)", "relative_intensity": 4, "raman_active": false, "kinetic_energy": "I 89%"}, {"frequency_cm-1": 34, "symmetry": "Ag", "relative_intensity": null, "raman_active": true, "kinetic_energy": "I 64%, In 36%", "motion": "shifts InI₄ groups"}, {"frequency_cm-1": 35, "symmetry": "Ag", "relative_intensity": null, "raman_active": true, "kinetic_energy": "In 63%, I 37%"}, {"frequency_cm-1": 35, "symmetry": "B2g", "relative_intensity": null, "raman_active": true, "kinetic_energy": "I 76%, In 24%"}, {"frequency_cm-1": 37, "symmetry": "B2u (∥ b)", "relative_intensity": 0, "raman_active": false, "kinetic_energy": "In 73%, I 27%"}, {"frequency_cm-1": 38, "symmetry": "B1g", "relative_intensity": null, "raman_active": true, "kinetic_energy": "I 64%, In 36%"}, {"frequency_cm-1": 38, "symmetry": "B3g", "relative_intensity": null, "raman_active": true, "kinetic_energy": "I 75%, In 25%"}, {"frequency_cm-1": 39, "symmetry": "B1u (∥ c)", "relative_intensity": 0, "raman_active": false, "kinetic_energy": "In 60%, I 40%"}, {"frequency_cm-1": 40, "symmetry": "B2u (∥ b)", "relative_intensity": 0, "raman_active": false, "kinetic_energy": "I 80%, In 20%"}, {"frequency_cm-1": 41, "symmetry": "Au", "relative_intensity": null, "raman_active": false, "kinetic_energy": "I 75%, In 25%"}, {"frequency_cm-1": 43, "symmetry": "Au", "relative_intensity": null, "raman_active": false, "kinetic_energy": "In 67%, I 33%"}, {"frequency_cm-1": 43, "symmetry": "B1u (∥ c)", "relative_intensity": 0, "raman_active": false, "kinetic_energy": "I 94%", "motion": "turns InI₄ groups"}, {"frequency_cm-1": 44, "symmetry": "B2u (∥ b)", "relative_intensity": 52, "raman_active": false, "kinetic_energy": "In 71%, I 29%"}, {"frequency_cm-1": 44, "symmetry": "B1g", "relative_intensity": null, "raman_active": true, "kinetic_energy": "I 68%, In 32%", "motion": "shifts InI₄ groups"}, {"frequency_cm-1": 45, "symmetry": "B2g", "relative_intensity": null, "raman_active": true, "kinetic_energy": "I 61%, In 39%"}, {"frequency_cm-1": 47, "symmetry": "B1g", "relative_intensity": null, "raman_active": true, "kinetic_energy": "I 52%, In 48%"}, {"frequency_cm-1": 47, "symmetry": "B3u (∥ a)", "relative_intensity": 78, "raman_active": false, "kinetic_energy": "In 59%, I 41%"}, {"frequency_cm-1": 47, "symmetry": "B2g", "relative_intensity": null, "raman_active": true, "kinetic_energy": "I 59%, In 41%"}, {"frequency_cm-1": 48, "symmetry": "B3g", "relative_intensity": null, "raman_active": true, "kinetic_energy": "I 64%, In 36%"}, {"frequency_cm-1": 48, "symmetry": "B3u (∥ a)", "relative_intensity": 10, "raman_active": false, "kinetic_energy": "I 56%, In 44%", "motion": "shifts InI₄ groups"}, {"frequency_cm-1": 49, "symmetry": "B1u (∥ c)", "relative_intensity": 2, "raman_active": false, "kinetic_energy": "I 94%", "motion": "bends InI₄ groups"}, {"frequency_cm-1": 49, "symmetry": "Ag", "relative_intensity": null, "raman_active": true, "kinetic_energy": "I 100%", "motion": "bends InI₄ groups"}, {"frequency_cm-1": 52, "symmetry": "B1g", "relative_intensity": null, "raman_active": true, "kinetic_energy": "I 84%, In 16%"}, {"frequency_cm-1": 55, "symmetry": "B3g", "relative_intensity": null, "raman_active": true, "kinetic_energy": "I 61%, In 39%"}, {"frequency_cm-1": 56, "symmetry": "B2u (∥ b)", "relative_intensity": 7, "raman_active": false, "kinetic_energy": "I 67%, In 33%"}, {"frequency_cm-1": 56, "symmetry": "Au", "relative_intensity": null, "raman_active": false, "kinetic_energy": "I 85%, In 15%"}, {"frequency_cm-1": 56, "symmetry": "B2g", "relative_intensity": null, "raman_active": true, "kinetic_energy": "I 75%, In 25%", "motion": "bends InI₄ groups"}, {"frequency_cm-1": 57, "symmetry": "B3u (∥ a)", "relative_intensity": 2, "raman_active": false, "kinetic_energy": "I 80%, In 20%", "motion": "bends InI₄ groups"}, {"frequency_cm-1": 60, "symmetry": "Au", "relative_intensity": null, "raman_active": false, "kinetic_energy": "I 88%", "motion": "bends InI₄ groups"}, {"frequency_cm-1": 60, "symmetry": "B1u (∥ c)", "relative_intensity": 13, "raman_active": false, "kinetic_energy": "I 83%, In 17%", "motion": "bends InI₄ groups"}, {"frequency_cm-1": 61, "symmetry": "Ag", "relative_intensity": null, "raman_active": true, "kinetic_energy": "I 92%", "motion": "bends InI₄ groups"}, {"frequency_cm-1": 63, "symmetry": "Ag", "relative_intensity": null, "raman_active": true, "kinetic_energy": "I 90%", "motion": "bends InI₄ groups"}, {"frequency_cm-1": 64, "symmetry": "B1g", "relative_intensity": null, "raman_active": true, "kinetic_energy": "I 55%, In 45%"}, {"frequency_cm-1": 65, "symmetry": "B3g", "relative_intensity": null, "raman_active": true, "kinetic_energy": "I 91%", "motion": "bends InI₄ groups"}, {"frequency_cm-1": 66, "symmetry": "B3u (∥ a)", "relative_intensity": 11, "raman_active": false, "kinetic_energy": "I 90%", "motion": "bends InI₄ groups"}, {"frequency_cm-1": 67, "symmetry": "B2g", "relative_intensity": null, "raman_active": true, "kinetic_energy": "I 85%", "motion": "bends InI₄ groups"}, {"frequency_cm-1": 68, "symmetry": "B1g", "relative_intensity": null, "raman_active": true, "kinetic_energy": "I 62%, In 38%", "motion": "bends InI₄ groups"}, {"frequency_cm-1": 68, "symmetry": "B2u (∥ b)", "relative_intensity": 11, "raman_active": false, "kinetic_energy": "I 73%, In 27%", "motion": "bends InI₄ groups"}, {"frequency_cm-1": 70, "symmetry": "B1u (∥ c)", "relative_intensity": 15, "raman_active": false, "kinetic_energy": "I 62%, In 38%"}, {"frequency_cm-1": 72, "symmetry": "Au", "relative_intensity": null, "raman_active": false, "kinetic_energy": "I 93%", "motion": "bends InI₄ groups"}, {"frequency_cm-1": 75, "symmetry": "B3g", "relative_intensity": null, "raman_active": true, "kinetic_energy": "I 78%, In 22%", "motion": "bends InI₄ groups"}, {"frequency_cm-1": 134, "symmetry": "Au", "relative_intensity": null, "raman_active": false, "kinetic_energy": "I 100%", "motion": "stretches In–I symmetrically"}, {"frequency_cm-1": 135, "symmetry": "B1g", "relative_intensity": null, "raman_active": true, "kinetic_energy": "I 100%", "motion": "stretches In–I symmetrically"}, {"frequency_cm-1": 136, "symmetry": "Ag", "relative_intensity": null, "raman_active": true, "kinetic_energy": "I 100%", "motion": "stretches In–I symmetrically"}, {"frequency_cm-1": 137, "symmetry": "B1u (∥ c)", "relative_intensity": 0, "raman_active": false, "kinetic_energy": "I 100%", "motion": "stretches In–I symmetrically"}, {"frequency_cm-1": 169, "symmetry": "B2u (∥ b)", "relative_intensity": 49, "raman_active": false, "kinetic_energy": "In 56%, I 44%", "motion": "stretches In–I antisymmetrically"}, {"frequency_cm-1": 171, "symmetry": "B3g", "relative_intensity": null, "raman_active": true, "kinetic_energy": "In 55%, I 45%", "motion": "stretches In–I antisymmetrically"}, {"frequency_cm-1": 173, "symmetry": "B2g", "relative_intensity": null, "raman_active": true, "kinetic_energy": "In 52%, I 48%", "motion": "stretches In–I antisymmetrically"}, {"frequency_cm-1": 174, "symmetry": "B3u (∥ a)", "relative_intensity": 100, "raman_active": false, "kinetic_energy": "In 57%, I 43%", "motion": "stretches In–I antisymmetrically"}, {"frequency_cm-1": 176, "symmetry": "Ag", "relative_intensity": null, "raman_active": true, "kinetic_energy": "In 56%, I 44%", "motion": "stretches In–I antisymmetrically"}, {"frequency_cm-1": 176, "symmetry": "B1u (∥ c)", "relative_intensity": 80, "raman_active": false, "kinetic_energy": "In 58%, I 42%", "motion": "stretches In–I antisymmetrically"}, {"frequency_cm-1": 179, "symmetry": "Au", "relative_intensity": null, "raman_active": false, "kinetic_energy": "In 54%, I 46%", "motion": "stretches In–I antisymmetrically"}, {"frequency_cm-1": 184, "symmetry": "B1g", "relative_intensity": null, "raman_active": true, "kinetic_energy": "In 58%, I 42%", "motion": "stretches In–I antisymmetrically"}, {"frequency_cm-1": 188, "symmetry": "B2g", "relative_intensity": null, "raman_active": true, "kinetic_energy": "In 61%, I 39%", "motion": "stretches In–I antisymmetrically"}, {"frequency_cm-1": 190, "symmetry": "B2u (∥ b)", "relative_intensity": 37, "raman_active": false, "kinetic_energy": "In 60%, I 40%", "motion": "stretches In–I antisymmetrically"}, {"frequency_cm-1": 192, "symmetry": "B3u (∥ a)", "relative_intensity": 29, "raman_active": false, "kinetic_energy": "In 60%, I 40%", "motion": "stretches In–I antisymmetrically"}, {"frequency_cm-1": 193, "symmetry": "B3g", "relative_intensity": null, "raman_active": true, "kinetic_energy": "In 62%, I 38%", "motion": "stretches In–I antisymmetrically"}]}, "ground_state": {"method": "r²SCAN+rVV10", "program": "dft", "energy_above_hull_meV_per_atom": 5, "magnetic_order": "none"}, "notes_on_the_results": {"notes": ["The second strongest line, at 176 cm⁻¹, is 80% as strong as the strongest, so a small error could make them change places.", "The Born charges, as means over directions and each element's atoms, are 2.54 for In and −1.27 for I. A line's dipole needn't follow from the mean Born charges, since their principal values run from 1.88 to 3.37 for In and from −2.19 to −0.50 for I.", "The lowest vibration at Γ, at 18 cm⁻¹, is too near zero to tell whether the crystal would distort."]}, "run_times": {"this_property": ["r²SCAN+rVV10 finite-difference Γ-point phonons with their ground state (24 atoms, 16 k-points): 4.7 min on 16 vCPUs (Intel Xeon).", "r²SCAN DFPT permittivity and Born charges with their ground state (24 atoms, 16 k-points, further k-points of its own for the field's response): 2.4 min on 16 vCPUs (Intel Xeon).", "Together these used 1.9 vCPU-hours."]}}